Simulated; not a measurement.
{"material": "amorphous SiO₂/largely crystalline HfO₂ with an oxide layer of 50% Hg and 50% La", "family": "dipole layers between amorphous silica and largely crystalline hafnia", "design": {"dopant": "La", "codopant": "Hg", "share": 50}, "added_cations_1e14_per_cm2": {"Hg": 3.63, "La": 3.63}, "method": "Learned potentials made this structure. NEP89 quenched the two films, and PET-MAD relaxed them, and then, with every mass set to 25 u, melted the middle of the stack at 5000 K, held it at 3200 K for 4.5 ps, cooled it to 1400 K in 9 ps and then to 100 K, and relaxed it. r²SCAN at 500 eV (PAW, Γ point, dipole correction) then relaxed it for up to 12 steps, towards 0.12 eV/Å. Atoms tagged 0 stayed where the potentials put them, and those tagged 2 moved as one body. The undoped stacks' and crystalline oxides' values were calculated beforehand in the DFT code, with the same PAW files. A threshold shift is the vacuum step of a blank, which is the same stack with a layer of HfO₂, less this stack's.", "check_against_measurements": "This method missed its check: for six elements, differences between mean shifts were 0.32 V off, where 0.25 was allowed and predicting no change gives 0.44. That supports a large change's direction, and not its size. The other quantities are unchecked. No measured shift was compared for Hg.", "limits": "There is no silicon channel, gate metal or fixed charge, and the layer was put at the interface by hand. The potentials have no explicit long-range electrostatics. PET-MAD's energies favour large dipoles more than r²SCAN's do, so it probably exaggerates differences between layers. The slab's free faces can set its gap. The melt's height is fixed by an assumed volume for each oxide, which the added thickness mostly repeats.", "note": "This is one small glass. Its step scatters from glass to glass by 0.6 to 1.2 V, depending on the layer, so only the mean of many is a prediction. A state's shares are as the DFT code divides it among the atoms, and another division would give other shares.", "zero_of_the_shifts": "The blank only adds HfO₂ to HfO₂, which should shift nothing, yet its vacuum step lies 0.26 ± 0.05 V from that of the stack with no layer, for an unknown cause. So the zero of these shifts is unsure by about that much, and those from the blank were mostly more negative than the measured ones.", "left_out_of_the_mean_because": "the gap was under 0.2 eV", "r2SCAN": {"vacuum_step_hafnia_less_silica_eV": -1.022, "slab_gap_eV": 0.04, "highest_filled_state_shares": {"Si": 0.01, "O": 0.2, "Hf": 0.0, "La": 0.0, "Hg": 0.79}, "lowest_empty_state_shares": {"Si": 0.0, "O": 0.96, "Hf": 0.03, "La": 0.01, "Hg": 0.0}, "threshold_shift_V": -1.283, "largest_force_left_eV_per_angstrom": 0.108, "dopants": {"Hg": {"effective_coordination_number": 4.6, "oxygen_bond_angstrom": 2.394, "share_of_its_oxygens_on_Si": 1.0, "share_of_its_oxygens_on_Hf": 0.0}, "La": {"effective_coordination_number": 5.53, "oxygen_bond_angstrom": 2.42, "share_of_its_oxygens_on_Si": 0.39, "share_of_its_oxygens_on_Hf": 0.72}}, "Si_O_Si_bridges": 41, "oxygens_on_one_Si": 14, "O_O_bonds": 0}, "structure_from_the_learned_potentials": {"cell_angstrom": [10.5, 10.5, 29.0], "elements": "Si O Si Si Si O O Si O O Si O O O O O Si O Si O O O O Si O Si Si O O O O Si O O O Si Si Si O O O Si Si Si Si O Si O O O O O O Si O O Si O O O O O O O O O Si O O Si O O Hf Hf O O O O Hf O Hf O O O O O O O Hf O O O O Hf Hf O O O Hf Hf O O Hf Hf O O O Hf O O O O O O O Hf Hf O Hf O O O O O O O O Hf O Hf O Hf Hf O O Hf O Hf O Hf O Hf Hf O O O O O O La O O O Hg Hg La O Hg La O La Hg", "tags": "000101000001100001110101011000110100001110110110101011000011010011101011212221211122111211212222122122212211221122212211112211121211211221221111111111111111111111", "positions_angstrom": [[4.517, 4.554, 6.048], [3.075, 4.313, 6.741], [4.161, 9.939, 6.065], [7.358, 0.315, 12.385], [8.043, 7.101, 6.131], [4.413, 0.531, 10.024], [4.951, 3.144, 5.392], [3.866, 0.668, 8.546], [1.1, 3.578, 8.408], [8.564, 9.489, 8.497], [5.426, 1.963, 6.408], [2.044, 3.937, 12.413], [2.895, 8.901, 13.547], [9.339, 2.092, 8.136], [1.422, 2.11, 6.301], [8.844, 5.83, 5.534], [1.598, 0.598, 6.881], [4.616, 6.293, 15.682], [1.477, 2.628, 13.188], [8.044, 10.186, 13.707], [9.036, 8.365, 6.193], [4.158, 5.068, 11.326], [6.899, 2.22, 6.974], [1.385, 9.26, 14.248], [2.257, 0.732, 8.36], [5.266, 6.249, 11.082], [8.938, 9.806, 10.055], [7.51, 6.721, 7.628], [4.508, 1.939, 7.762], [8.569, 0.456, 6.239], [0.279, 1.999, 12.31], [0.344, 8.133, 11.714], [5.689, 4.797, 7.155], [0.897, 2.956, 14.664], [2.621, 10.382, 5.846], [6.006, 6.187, 7.927], [9.541, 4.578, 6.25], [8.461, 1.982, 6.755], [6.47, 5.956, 12.077], [5.698, 6.218, 9.512], [9.796, 0.667, 10.295], [9.264, 9.726, 7.029], [9.562, 1.956, 11.256], [3.07, 7.751, 12.364], [1.624, 3.633, 6.855], [1.907, 8.006, 11.25], [9.999, 3.66, 15.284], [5.227, 0.574, 5.594], [5.808, 0.348, 12.8], [0.638, 4.596, 5.99], [8.131, 1.753, 11.989], [5.017, 7.252, 7.206], [9.482, 4.849, 14.306], [4.669, 4.692, 15.434], [9.304, 4.631, 7.883], [4.519, 5.859, 5.057], [5.155, 7.275, 5.58], [0.322, 10.137, 7.074], [0.378, 9.216, 12.935], [3.671, 0.168, 20.0], [6.736, 7.377, 5.196], [0.802, 8.236, 15.373], [4.384, 8.617, 5.159], [4.37, 9.854, 7.705], [9.923, 8.591, 10.479], [9.684, 3.334, 10.349], [3.322, 4.881, 12.711], [8.979, 3.137, 5.733], [4.501, 7.648, 11.593], [10.008, 3.449, 8.768], [10.319, 6.697, 12.229], [0.066, 4.344, 16.62], [3.791, 2.956, 22.423], [2.092, 6.593, 19.76], [9.035, 1.546, 21.938], [3.794, 1.584, 23.897], [2.044, 4.074, 22.121], [3.857, 7.952, 20.103], [0.293, 2.96, 22.418], [7.27, 2.586, 20.249], [5.569, 1.22, 19.847], [0.372, 7.96, 20.315], [5.54, 1.546, 21.937], [3.789, 6.844, 23.868], [9.321, 2.723, 18.364], [7.476, 0.176, 19.912], [7.269, 7.981, 20.222], [2.046, 9.331, 22.109], [6.54, 6.395, 16.512], [0.414, 2.74, 20.318], [7.292, 4.405, 23.941], [3.838, 5.434, 20.131], [3.788, 4.402, 23.943], [0.295, 8.214, 22.389], [5.54, 5.552, 23.507], [9.04, 4.071, 22.126], [3.996, 9.974, 16.425], [3.798, 9.64, 23.927], [9.045, 0.29, 23.515], [0.331, 9.199, 18.732], [5.54, 4.072, 22.131], [0.294, 4.405, 23.936], [7.295, 8.211, 22.393], [3.683, 9.332, 18.392], [0.291, 6.844, 23.861], [5.537, 6.799, 21.915], [3.738, 2.713, 20.311], [8.79, 6.524, 19.641], [5.549, 9.329, 22.112], [2.044, 6.804, 21.911], [5.536, 10.123, 18.599], [6.275, 4.427, 15.724], [7.289, 1.586, 23.898], [0.296, 9.642, 23.927], [0.294, 1.585, 23.888], [9.114, 1.377, 19.819], [3.796, 8.212, 22.391], [7.289, 6.845, 23.87], [0.488, 3.934, 18.512], [5.415, 5.164, 18.182], [1.205, 0.153, 15.012], [2.089, 2.596, 18.22], [9.036, 6.801, 21.912], [7.298, 9.641, 23.932], [3.768, 3.728, 16.391], [2.163, 5.149, 18.331], [5.236, 2.372, 18.248], [2.043, 5.552, 23.5], [1.944, 0.018, 18.132], [7.289, 2.958, 22.424], [7.234, 5.398, 20.09], [7.41, 9.325, 18.407], [9.042, 5.552, 23.502], [0.065, 5.504, 19.689], [7.241, 10.054, 16.495], [5.547, 0.29, 23.516], [2.048, 1.548, 21.936], [3.832, 3.976, 18.611], [9.044, 9.329, 22.11], [2.047, 0.29, 23.513], [9.326, 0.045, 18.092], [2.036, 1.326, 19.842], [5.588, 6.52, 19.762], [5.942, 7.711, 17.983], [2.772, 6.354, 13.128], [4.226, 4.288, 13.895], [0.326, 0.164, 20.162], [2.759, 1.662, 13.462], [7.152, 7.596, 15.134], [2.843, 1.449, 16.149], [8.902, 2.524, 15.547], [8.124, 5.745, 17.671], [2.004, 7.983, 18.289], [1.834, 7.197, 8.192], [8.383, 6.289, 12.16], [9.216, 0.281, 15.599], [9.137, 8.068, 18.304], [3.756, 1.082, 11.801], [7.255, 3.562, 17.817], [7.648, 9.875, 11.029], [5.797, 9.336, 14.858], [10.424, 6.515, 14.928]]}, "structure_after_r2SCAN": {"cell_angstrom": [10.5, 10.5, 29.0], "elements": "Si O Si Si Si O O Si O O Si O O O O O Si O Si O O O O Si O Si Si O O O O Si O O O Si Si Si O O O Si Si Si Si O Si O O O O O O Si O O Si O O O O O O O O O Si O O Si O O Hf Hf O O O O Hf O Hf O O O O O O O Hf O O O O Hf Hf O O O Hf Hf O O Hf Hf O O O Hf O O O O O O O Hf Hf O Hf O O O O O O O O Hf O Hf O Hf Hf O O Hf O Hf O Hf O Hf Hf O O O O O O La O O O Hg Hg La O Hg La O La Hg", "tags": "000101000001100001110101011000110100001110110110101011000011010011101011212221211122111211212222122122212211221122212211112211121211211221221111111111111111111111", "positions_angstrom": [[4.517, 4.554, 6.048], [3.075, 4.313, 6.741], [4.161, 9.939, 6.065], [7.451, 0.242, 12.344], [8.043, 7.101, 6.131], [4.493, 0.495, 9.99], [4.951, 3.144, 5.392], [3.866, 0.668, 8.546], [1.1, 3.578, 8.408], [8.564, 9.489, 8.497], [5.426, 1.963, 6.408], [2.13, 3.796, 12.399], [3.039, 8.732, 13.529], [9.339, 2.092, 8.136], [1.422, 2.11, 6.301], [8.844, 5.83, 5.534], [1.598, 0.598, 6.881], [4.984, 6.131, 15.563], [1.582, 2.469, 13.141], [8.199, 10.041, 13.598], [9.036, 8.365, 6.193], [4.2, 4.958, 11.237], [6.899, 2.22, 6.974], [1.558, 9.062, 14.24], [2.257, 0.732, 8.36], [5.349, 6.11, 11.068], [9.011, 9.765, 10.035], [7.51, 6.721, 7.628], [4.508, 1.939, 7.762], [8.569, 0.456, 6.239], [0.37, 1.866, 12.269], [0.442, 8.041, 11.672], [5.689, 4.797, 7.155], [1.006, 2.723, 14.632], [2.621, 10.382, 5.846], [6.006, 6.187, 7.927], [9.541, 4.578, 6.25], [8.461, 1.982, 6.755], [6.554, 5.731, 12.038], [5.75, 6.182, 9.509], [9.849, 0.639, 10.242], [9.264, 9.726, 7.029], [9.629, 1.903, 11.227], [3.168, 7.6, 12.334], [1.624, 3.633, 6.855], [2.014, 7.893, 11.226], [10.153, 3.524, 15.184], [5.227, 0.574, 5.594], [5.917, 0.243, 12.819], [0.638, 4.596, 5.99], [8.207, 1.69, 11.984], [5.017, 7.252, 7.206], [9.664, 4.673, 14.156], [4.971, 4.53, 15.255], [9.304, 4.631, 7.883], [4.519, 5.859, 5.057], [5.155, 7.275, 5.58], [0.322, 10.137, 7.074], [0.509, 9.057, 12.96], [3.995, -0.074, 19.82], [6.736, 7.377, 5.196], [0.974, 8.055, 15.375], [4.384, 8.617, 5.159], [4.37, 9.854, 7.705], [10.042, 8.585, 10.457], [9.72, 3.305, 10.359], [3.411, 4.746, 12.641], [8.979, 3.137, 5.733], [4.626, 7.509, 11.628], [10.008, 3.449, 8.768], [10.395, 6.595, 12.122], [0.241, 4.252, 16.494], [4.164, 2.748, 22.214], [2.438, 6.353, 19.564], [9.407, 1.337, 21.728], [4.166, 1.376, 23.688], [2.417, 3.866, 21.912], [4.24, 7.717, 19.886], [0.665, 2.752, 22.209], [7.625, 2.4, 19.972], [5.833, 0.972, 19.652], [0.671, 7.722, 20.06], [5.912, 1.338, 21.728], [4.162, 6.636, 23.659], [9.686, 2.472, 18.158], [7.807, 0.039, 19.748], [7.661, 7.774, 20.023], [2.419, 9.123, 21.9], [6.924, 6.143, 16.363], [0.768, 2.501, 20.1], [7.664, 4.196, 23.732], [4.195, 5.213, 19.924], [4.161, 4.194, 23.734], [0.668, 8.006, 22.18], [5.912, 5.344, 23.298], [9.413, 3.863, 21.917], [4.374, 9.744, 16.255], [4.17, 9.432, 23.718], [9.417, 0.082, 23.306], [0.694, 8.961, 18.467], [5.912, 3.864, 21.922], [0.666, 4.196, 23.727], [7.667, 8.003, 22.184], [4.021, 9.101, 18.191], [0.664, 6.636, 23.652], [5.91, 6.591, 21.706], [4.111, 2.478, 20.086], [9.246, 6.36, 19.474], [5.922, 9.121, 21.903], [2.417, 6.596, 21.702], [5.882, 9.825, 18.505], [6.58, 4.228, 15.491], [7.662, 1.378, 23.689], [0.669, 9.434, 23.718], [0.666, 1.377, 23.679], [9.535, 1.138, 19.615], [4.168, 8.004, 22.182], [7.662, 6.636, 23.66], [0.83, 3.717, 18.315], [5.852, 4.88, 18.056], [1.434, -0.038, 14.998], [2.421, 2.38, 18.011], [9.408, 6.592, 21.703], [7.671, 9.433, 23.723], [4.104, 3.567, 16.235], [2.515, 4.921, 18.139], [5.53, 2.066, 17.999], [2.416, 5.344, 23.291], [2.305, -0.208, 17.921], [7.662, 2.75, 22.215], [7.616, 5.255, 20.03], [7.755, 9.133, 18.191], [9.414, 5.344, 23.293], [0.45, 5.262, 19.528], [7.512, 9.896, 16.344], [5.919, 0.082, 23.307], [2.42, 1.34, 21.726], [4.187, 3.752, 18.404], [9.417, 9.121, 21.901], [2.42, 0.082, 23.304], [9.646, -0.199, 17.9], [2.38, 1.101, 19.643], [5.898, 6.33, 19.56], [6.32, 7.473, 17.783], [2.849, 6.203, 13.094], [4.418, 4.169, 13.754], [0.695, -0.092, 19.924], [2.876, 1.526, 13.433], [7.602, 7.347, 15.035], [3.196, 1.226, 15.986], [9.023, 2.413, 15.475], [8.461, 5.429, 17.665], [2.373, 7.744, 18.1], [1.82, 7.291, 8.01], [8.459, 6.169, 12.102], [9.472, 0.147, 15.397], [9.478, 7.818, 18.05], [3.854, 0.988, 11.763], [7.576, 3.159, 17.468], [7.714, 9.812, 10.996], [6.084, 9.047, 14.694], [10.571, 6.367, 14.808]]}, "run_times": ["melt and quench of 2 cells with the learned potential PET-MAD, 64 runs (162 atoms): 2,483 to 5,645 s each on 4 vCPUs (AMD EPYC, Intel Xeon).", "r²SCAN relaxation, 117 runs (162 atoms): 129 to 1,489 s each on 16 vCPUs (AMD EPYC, Intel Xeon).", "HSE06 single point, 3 runs (162 atoms): 426 to 849 s each on 16 vCPUs (AMD EPYC, Intel Xeon)."]}